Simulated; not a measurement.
{"kind": "a ferroelectric domain wall in a random alloy", "material": "Al₀.₈₃₃Ca₀.₀₈₃Hf₀.₀₈₃N", "phase": "wurtzite (P6₃mc), whose non-polar parent has flat hexagonal layers. That phase is assumed, and needn't be the stable one, nor switch in practice", "condition": "on its own relaxed lattice", "wall": "180° wall on (10-10), the zigzag inversion boundary IDB*", "method": "Plane-wave PAW DFT at 0 K, with no applied field and no zero-point energy, in the DFT code, whose builds are named with the runs below. The main method is r²SCAN+rVV10, on whose forces the structures were relaxed. The periodic cell has 216 sites and two walls, and is 25 Å long. It holds one random arrangement (number 1), with the guests spread evenly over the planes, and its lattice is the single domain's, relaxed in the host's shape. The wall's energy is the mean of four walls, from two cells in which the domains have changed places, so that the alloy's local preference for either domain cancels. One wall was then put at four places, 2.8 Å apart, which climbing elastic bands join, with the wall held flat, so that all the rows of atoms in one plane reverse together. A wall that moves row by row meets lower barriers. The learned potential PET-MAD proposed starts and steps. It relaxed 6 shaken copies of each single domain, 11 of each place of the wall and several starting paths for each band, and DFT tried the lowest. A copy of a single domain in which a row had reversed wasn't counted, though in a rich alloy one can be lower. The values in r²SCAN, PBEsol, LDA and HSE06 are single points on the main method's structures, stretched as each one's lattice of the pure host is, which tend to agree better than separate relaxations would. In a rich alloy the pure host's stretch leaves the other methods under stress. The DFT code's energies are on a shifted 2×2×1 k-mesh, at a cutoff of 540 eV (510 in HSE06). Its search for lower electronic states was on for each of those points, which were closed shells, without spin.", "numerical_checks": "One arrangement in a small cell is only a sample. Along one series of AlScN the wall's energy strayed from a smooth trend by up to about 20%. Barriers hold only for the cell that is named, since in AlN eight lone defects' effects on one changed by 100% of their mean size, on average, in a cell of twice the area.", "series": ["The 180° wall on (10-10), the zigzag inversion boundary IDB*, in AlN alloyed with Ca and Hf in the ratio 1:1, in arrangement 1, changing the share of its Al that is replaced", "The 180° wall on (10-10), the zigzag inversion boundary IDB*, in AlN with about 17% of its Al replaced, in arrangement 1, changing the guests"], "lab_check": "No measured barrier or binding energy was found, nor any directly measured wall energy, so those are unchecked. The main method met five of six marks on walls' structure and gap, which were set beforehand. At GaN's (10-10) wall one domain's Ga layers lie 7.5 pm along c from the other's N layers, against a measured 8 ± 1 (7% less), and the wall expands by 4.7 pm, against 0 ± 4, which is the miss (1.7% of the planes' spacing; Labat et al., doi:10.1021/acsnano.5b03857). That plane is lower than (11-20), as is seen. The gap there is unchanged within 0.4%, where luminescence suggests a fall of 0.55% (arXiv:1607.04036). That met its mark only barely, so small changes of a gap shouldn't be trusted. In GaN with 31% Sc, the steps between facing columns are 2% larger for the metals, and 15% smaller for N, than those imaged in a film that its authors modelled at that share (arXiv:2312.08645).", "wall_energy_mJ_per_m2": {"r²SCAN+rVV10": 192, "r²SCAN": 182, "PBEsol": 184, "LDA": 194, "HSE06": 180}, "mean_barrier_of_the_three_steps_in_both_directions_mJ_per_m2": {"r²SCAN+rVV10": 402, "r²SCAN": 401, "PBEsol": 366, "LDA": 381, "HSE06": 398}, "agreement": "The methods agree on the sign of the wall's energy, and span 7% of the largest value. The methods agree on the sign of the mean barrier to one step of the wall, and span 9% of the largest value.", "frame": "The wall lies in the xy plane, with the domain A above it and B below, and a step moves it upwards, so that B grows. From the non-polar parent, A's cations are shifted against its anions towards +x, and B's towards −x, and at a 90° wall both towards +z as well. A row is a line of atoms along x.", "steps": [{"band": 1, "cations_in_the_rows_that_reverse": {"Al": 10, "Ca": 1, "Hf": 1}, "barrier_upwards_and_downwards_eV": {"r²SCAN+rVV10": [2.212, 2.539], "r²SCAN": [2.211, 2.554], "PBEsol": [2.004, 2.34], "LDA": [2.077, 2.394], "HSE06": [2.181, 2.545]}}, {"band": 2, "cations_in_the_rows_that_reverse": {"Al": 10, "Ca": 1, "Hf": 1}, "barrier_upwards_and_downwards_eV": {"r²SCAN+rVV10": [2.361, 2.627], "r²SCAN": [2.367, 2.619], "PBEsol": [2.174, 2.401], "LDA": [2.221, 2.465], "HSE06": [2.346, 2.596]}}, {"band": 3, "cations_in_the_rows_that_reverse": {"Al": 10, "Ca": 1, "Hf": 1}, "barrier_upwards_and_downwards_eV": {"r²SCAN+rVV10": [2.459, 2.395], "r²SCAN": [2.453, 2.39], "PBEsol": [2.248, 2.168], "LDA": [2.303, 2.226], "HSE06": [2.419, 2.34]}}], "in_r²SCAN+rVV10": {"lattice_Å": {"a": 3.205, "c": 5.04}, "shift_between_the_domains_as_a_share_of_the_pure_host's": 0.97, "wall's_area_in_the_cell_Å2": 96.9, "pure_host's_wall_energy_mJ_per_m2": 257, "bonds_and_charges": {"about": "An ion's neighbours are the counter-ions within 1.27 times the mean of its three shortest bonds.", "in_a_single_domain": {"Al": {"ions_by_number_of_neighbours": {"4": 89, "5": 1}, "shortest_mean_longest_bond_Å": [1.777, 1.909, 2.347], "least_and_most_Bader_charge": [2.48, 2.5]}, "N": {"least_and_most_Bader_charge": [-2.5, -1.92]}, "Ca": {"ions_by_number_of_neighbours": {"4": 8, "5": 1}, "shortest_mean_longest_bond_Å": [2.167, 2.263, 2.805], "least_and_most_Bader_charge": [1.42, 1.44]}, "Hf": {"ions_by_number_of_neighbours": {"4": 7, "5": 2}, "shortest_mean_longest_bond_Å": [1.969, 2.068, 2.541], "least_and_most_Bader_charge": [2.31, 2.4]}}, "within_2.9_Å_of_the_walls": {"Al": {"ions_by_number_of_neighbours": {"4": 40}, "shortest_mean_longest_bond_Å": [1.797, 1.901, 2.053], "least_and_most_Bader_charge": [2.49, 2.5]}, "N": {"least_and_most_Bader_charge": [-2.5, -2.09]}, "Ca": {"ions_by_number_of_neighbours": {"4": 3, "5": 1}, "shortest_mean_longest_bond_Å": [2.183, 2.279, 2.613], "least_and_most_Bader_charge": [1.43, 1.44]}, "Hf": {"ions_by_number_of_neighbours": {"4": 2, "5": 2}, "shortest_mean_longest_bond_Å": [1.98, 2.099, 2.539], "least_and_most_Bader_charge": [2.31, 2.41]}}}}, "gap_on_the_k-mesh,_which_misses_Γ,_in_a_single_domain_and_with_the_walls_eV": {"r²SCAN+rVV10": [2.98, 2.98], "HSE06": [3.82, 3.85]}, "structure_in_r²SCAN+rVV10": {"about": "The atoms within 2.9 Å of the plane where the domains were joined, in Å.", "cell": [[10.08, 0.0, 0.0], [0.0, 9.614, 0.0], [0.105, 1.583, 25.023]], "atoms": ["Al -0.379 6.279 -1.856", "N 2.768 6.402 -1.776", "Al -0.283 0.053 -1.890", "N 2.280 -0.055 -1.832", "Al -0.379 3.241 -1.847", "N 2.748 3.246 -1.869", "Al 4.715 6.330 -1.782", "N 7.821 6.204 -1.930", "Ca 4.601 0.013 -1.779", "N 7.834 0.124 -1.898", "Al 4.660 3.209 -1.839", "N 7.813 3.247 -1.886", "Al 1.985 7.950 -0.995", "N -0.067 7.948 -0.950", "Al 2.026 1.664 -1.056", "N 0.094 1.652 -0.989", "Al 2.235 4.772 -0.896", "N 0.290 4.790 -0.924", "Hf 7.474 7.986 -0.948", "N 5.452 7.747 -0.808", "Al 7.249 1.692 -0.975", "N 5.391 1.854 -0.827", "Al 7.094 4.709 -1.019", "N 5.187 4.767 -0.916", "Al 0.320 7.968 0.979", "N 2.152 7.768 0.785", "Al 0.326 1.670 0.918", "N 2.175 1.842 0.737", "Al 0.441 4.757 0.989", "N 2.360 4.794 1.014", "Al 5.424 7.997 1.041", "N 7.423 8.084 1.129", "Al 5.480 1.633 0.996", "N 7.445 1.589 0.938", "Al 5.282 4.720 0.966", "N 7.243 4.633 0.866", "Ca 2.752 9.638 1.849", "N -0.145 9.612 1.888", "Al 2.877 3.139 1.809", "N -0.269 3.233 1.841", "Al 2.884 6.427 1.807", "N -0.197 6.351 1.882", "Al 8.002 9.719 1.887", "N 5.032 9.619 1.841", "Al 7.942 3.141 1.817", "N 4.806 3.165 1.915", "Hf 7.861 6.265 1.876", "N 4.878 6.379 1.891"]}, "run_times": ["r²SCAN+rVV10 relaxation of the unit cell, with starts or steps proposed by the learned potential PET-MAD, and its Berry phases (4 atoms): 26 s on 8 vCPUs (AMD EPYC).", "r²SCAN+rVV10 relaxations and elastic bands of a clean wall in the DFT code, with starts or steps proposed by the learned potential PET-MAD (36 atoms): 259 s on 8 vCPUs (AMD EPYC).", "r²SCAN+rVV10 single points, with a search for lower electronic states (36 atoms): 39 s on 8 vCPUs (AMD EPYC).", "r²SCAN+rVV10 relaxations of the alloy's two single domains, in the DFT code, with starts or steps proposed by the learned potential PET-MAD (216 atoms): 625 s on 16 vCPUs (Intel Xeon).", "r²SCAN+rVV10 relaxations of the alloy with the wall at one place, in the DFT code, with starts or steps proposed by the learned potential PET-MAD, 5 runs (216 atoms): 222 to 978 s each on 16 vCPUs (AMD EPYC, Intel Xeon).", "r²SCAN+rVV10 elastic bands of one step of the wall, in the DFT code, with starts or steps proposed by the learned potential PET-MAD, 3 runs (216 atoms): 1,367 to 3,549 s each on 16 vCPUs (AMD EPYC, Intel Xeon).", "r²SCAN+rVV10 single points, with a search for lower electronic states (216 atoms): 958 s on 16 vCPUs (AMD EPYC 9R45).", "r²SCAN relaxation of the unit cell, with starts or steps proposed by the learned potential PET-MAD, and its Berry phases (4 atoms): 22 s on 8 vCPUs (AMD EPYC).", "r²SCAN single points, with a search for lower electronic states (216 atoms): 1,936 s on 16 vCPUs (Intel Xeon).", "PBEsol relaxation of the unit cell, with starts or steps proposed by the learned potential PET-MAD, and its Berry phases (4 atoms): 20 s on 8 vCPUs (AMD EPYC).", "PBEsol single points, with a search for lower electronic states (216 atoms): 363 s on 16 vCPUs (AMD EPYC).", "LDA relaxation of the unit cell, with starts or steps proposed by the learned potential PET-MAD, and its Berry phases (4 atoms): 17 s on 8 vCPUs (AMD EPYC).", "LDA single points, with a search for lower electronic states (216 atoms): 744 s on 16 vCPUs (Intel Xeon).", "HSE06 relaxation of the unit cell, with starts or steps proposed by the learned potential PET-MAD (4 atoms): 19 s on 8 vCPUs (AMD EPYC).", "HSE06 single points, with a search for lower electronic states (216 atoms): 10,412 s on 16 vCPUs (Intel Xeon)."]}